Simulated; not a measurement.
{"formula": "YCr2Al20", "space_group": "Fd-3m", "property": "Bader charges", "method": {"name": "r²SCAN, with Bader's analysis of the density", "program": "our DFT code", "known_error": "In our tests on over 100 crystals, our DFT code's and VASP's mean charges of an element differed by 0.01 e in the median, and by about 0.3 e at most, in perchlorates, where our DFT code's match a calculation with all the electrons."}, "notes": ["Sites are numbered by element in the order of the structure's list, and are given only where an element's atoms differ by 0.05 e or more.", "A Bader charge is not an oxidation state: in a salt it's usually smaller, and in an alloy it also counts how the atoms share the space.", "Our own script averages the atoms' charges, and gives any maximum of the density on a bond between two like atoms of a non-metal or metalloid to those atoms.", "Electrons between the atoms, as in an electride, count as an atom's unless the density has a maximum there.", "The remaining notes are on the crystal's structure and ground state.", "r²SCAN puts the magnetic metals Cr, Fe and Co too low in energy beside many of their compounds, so one that has been made can seem unstable, most of all where that element is among its competing phases.", "r²SCAN can give a metal moments that are too large, or that the real one lacks, and can choose the wrong order."], "values": {"mean_charges_e": {"Y": 1.47, "Cr": -1.59, "Al": 0.09}, "charges_of_unlike_sites_e": {"Al1": -0.03, "Al2": 0.25, "Al3": 0.02}, "mean_basin_volumes_Å3": {"Y": 15.7, "Cr": 19.0, "Al": 15.8}}, "structure": {"origin_choice": 2, "cell": {"a": 14.351}, "sites": [["Y", "8a", 0.125, 0.125, 0.125], ["Cr", "16d", 0.5, 0.5, 0.5], ["Al", "16c", 0, 0, 0], ["Al", "48f", 0.4885, 0.125, 0.125], ["Al", "96g", 0.0584, 0.0584, 0.3264]], "relaxed_in": "r²SCAN", "starting_structure": "a calculated one from the Materials Project"}, "ground_state": {"method": "r²SCAN", "program": "our DFT code", "energy_above_hull_meV_per_atom": 10, "magnetic_order": "ferromagnetic"}, "run_times": {"this_property": ["Our DFT code, r²SCAN single point with Bader charges (46 atoms, 5×5×5 k-mesh, spin-polarised): 3.5 min on 16 vCPUs (AMD EPYC)."]}}